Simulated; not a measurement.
{"formula": "CuMnTeSe", "space_group": "R3m", "property": "altermagnetism and spin splitting", "method": {"name": "r²SCAN+rVV10", "program": "dft", "known_error": "Its classing of a given order agreed with a second analysis for all 137 antiferromagnets in our tests, so it is as sure as the calculated order and structure."}, "notes": ["The values leave out spin–orbit coupling.", "The remaining notes are on the crystal's structure and ground state.", "Without a U, r²SCAN+rVV10 can turn an insulating sulfide or selenide with moments into a metal, as r²SCAN did GaV₄S₈ in our tests, though most such metals had no gap in HSE06 either.", "r²SCAN+rVV10 can give a metal moments that are too large, or that the real one lacks, and can choose the wrong order."], "caution": "The crystal's structure or ground state is in some doubt; see the notes after the results.", "structure": {"cell": {"a": 4.072, "c": 20.528}, "sites": [["Cu", "3a", 0, 0, 0], ["Mn", "3a", 0, 0, 0.4898], ["Te", "3a", 0, 0, 0.6214], ["Se", "3a", 0, 0, 0.1164]], "relaxed_in": "r²SCAN+rVV10", "starting_structure": "a calculated one from the Alexandria database"}, "values": {"is_altermagnet": false, "largest_spin_moment_within_a_sphere_μB": 4.14}, "ground_state": {"method": "r²SCAN+rVV10", "program": "dft", "energy_above_hull_meV_per_atom": 82, "magnetic_order": "antiferromagnetic"}, "notes_on_the_results": {"notes": ["In the calculated order, spins are opposed in 2/3 of the Mn–Mn pairs at 4.07 Å. The real crystal's pattern can be another.", "It isn't an altermagnet, since a translation takes one spin's atoms to the other's, which makes the two spins' bands the same at every k-point. None of the orders that were searched is one.", "The remaining notes are on the crystal's structure and ground state.", "In its magnetic order, a distortion strains the crystal by up to 1.8%, which is averaged out in the structure that is given."]}}